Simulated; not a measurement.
{"material": "amorphous La₀.₉Al₀.₁O₁.₅ on GaN", "family": "amorphous insulators on GaN and silicon carbide", "design": {"channel": "GaN", "host": "La", "guest": "Al", "share": 0.1, "nitrogen": 0}, "what": "one periodic stack of amorphous La₀.₉Al₀.₁O₁.₅ and GaN(0001), with two interfaces", "formula": "Al4Ga120La36H18N120O69", "method": "Quenched from the melt with the learned potential PET-MAD, and partly relaxed in r²SCAN with the channel's inner planes held. The barriers use this stack's line-up, HSE06 edges for the channel, and dielectric-dependent PBE0 edges for the vibrating glass. The channel is two mirrored halves, whose backs are capped with hydrogen and face each other across a gap.", "check_against_measurements": {"summary": "Barriers for holes were compared with 18 photoemission values from three groups, mostly of simple oxides on GaN. A change of insulator within one group's values was 0.63 eV off, against 1.03 eV for predicting no change, but among the metal oxides alone it was hardly better than predicting no change. Barriers for electrons failed the same check (1.6 eV off, no better than no change), and oxynitrides, the interface's own dipole and the other properties are unchecked.", "properties": {"barrier for holes": {"bar": "missed, with an error in a change of 0.63 eV, where 0.5 was allowed and predicting no change gives 1.03", "least_change_taken_as_resolved": "0.65 eV"}}, "failed": {"barrier for electrons": "an error in a change of 1.63 eV, against a bar of 0.50 and 1.60 for predicting no change"}}, "known_limit": "Against 12 measured cases on GaN and SiC, ten of this method's conduction edges were within about 0.8 eV, as often high as low. MgO's was about 3 eV too low, and that of an oxide of Al and Ti 1.5 eV too high. So a change in the barrier for electrons between insulators was no better than predicting none.", "caveats": ["By our own rule, a cell is partly crystallised if its cations' strongest Bragg peak is over half a perfect crystal's. Glassy ones have 0.15 to 0.4 of it, and some lie between.", "The hybrid's gaps of these glasses can miss those of real films by about 2 eV either way. Silica's is 9.9 eV against a measured 8.9 (Afanas'ev and Stesmans, 2000), and MgO's barriers on GaN are 2.3 eV for holes and 0.1 for electrons, against a measured 1.2 and 2.8 (Supardan and colleagues, 2019)."], "against_photoemission": "This very pair wasn't compared. In the check's La₂O₃ on GaN, the barrier for holes is 0.97 eV below one group's measured value. This design may miss by another amount.", "quench_ps": 13.8, "partly_crystallised": false, "strongest_bragg_peak_of_the_cations": 0.357, "barriers_ev": {"electrons": 1.869, "holes": 0.257}, "r2scan_gap_at_one_k_point_ev": 1.711, "largest_force_left_ev_angstrom": 0.067, "structure_from_learned_potential": {"lattice_angstrom": [[9.567, 5.524, 0.0], [-9.567, 5.524, 0.0], [0.0, 0.0, 47.731]], "sites_fractional": [["Ga", 0.0009, 0.5082, 0.5905], ["Ga", 0.1669, 0.834, 0.574], ["Ga", 0.9964, 0.9955, 0.5883], ["Ga", 0.1714, 0.3407, 0.5905], ["Ga", 0.3361, 0.673, 0.5877], ["Ga", 0.3219, 0.1588, 0.5884], ["Ga", 0.5017, 0.5001, 0.5802], ["Ga", 0.6654, 0.832, 0.5843], ["Ga", 0.5072, 0.0056, 0.5862], ["Ga", 0.6722, 0.3332, 0.591], ["Ga", 0.8275, 0.6604, 0.5886], ["Ga", 0.8452, 0.1701, 0.5888], ["N", 0.1686, 0.6661, 0.5731], ["N", 0.3378, 0.003, 0.5727], ["N", 0.162, 0.168, 0.575], ["N", 0.3364, 0.5061, 0.5743], ["N", 0.4994, 0.8365, 0.5727], ["N", 0.4976, 0.3278, 0.5767], ["N", 0.6673, 0.6659, 0.5721], ["N", 0.834, 0.9985, 0.5736], ["N", 0.6752, 0.1711, 0.575], ["N", 0.8316, 0.4975, 0.5748], ["N", 0.995, 0.8278, 0.5733], ["N", 0.008, 0.3448, 0.5758], ["Ga", 0.1662, 0.6615, 0.5319], ["Ga", 0.338, 0.0042, 0.5315], ["Ga", 0.1655, 0.1673, 0.5341], ["Ga", 0.3315, 0.5001, 0.5328], ["Ga", 0.4996, 0.8336, 0.5326], ["Ga", 0.5007, 0.3308, 0.5335], ["Ga", 0.6682, 0.6679, 0.5317], ["Ga", 0.8338, 0.0011, 0.5332], ["Ga", 0.6695, 0.1683, 0.5339], ["Ga", 0.8333, 0.4992, 0.5342], ["Ga", 0.9947, 0.8328, 0.5319], ["Ga", 0.0011, 0.3349, 0.5346], ["N", 0.0, 0.5, 0.52], ["N", 0.1667, 0.8333, 0.52], ["N", 0.0, 0.0, 0.52], ["N", 0.1667, 0.3333, 0.52], ["N", 0.3333, 0.6667, 0.52], ["N", 0.3333, 0.1667, 0.52], ["N", 0.5, 0.5, 0.52], ["N", 0.6667, 0.8333, 0.52], ["N", 0.5, 0.0, 0.52], ["N", 0.6667, 0.3333, 0.52], ["N", 0.8333, 0.6667, 0.52], ["N", 0.8333, 0.1667, 0.52], ["Ga", 0.0, 0.5, 0.479], ["Ga", 0.1667, 0.8333, 0.479], ["Ga", 0.0, 0.0, 0.479], ["Ga", 0.1667, 0.3333, 0.479], ["Ga", 0.3333, 0.6667, 0.479], ["Ga", 0.3333, 0.1667, 0.479], ["Ga", 0.5, 0.5, 0.479], ["Ga", 0.6667, 0.8333, 0.479], ["Ga", 0.5, 0.0, 0.479], ["Ga", 0.6667, 0.3333, 0.479], ["Ga", 0.8333, 0.6667, 0.479], ["Ga", 0.8333, 0.1667, 0.479], ["N", 0.1667, 0.6667, 0.4656], ["N", 0.3333, 1.0, 0.4656], ["N", 0.1667, 0.1667, 0.4656], ["N", 0.3333, 0.5, 0.4656], ["N", 0.5, 0.8333, 0.4656], ["N", 0.5, 0.3333, 0.4656], ["N", 0.6667, 0.6667, 0.4656], ["N", 0.8333, 1.0, 0.4656], ["N", 0.6667, 0.1667, 0.4656], ["N", 0.8333, 0.5, 0.4656], ["N", 0.0, 0.8333, 0.4656], ["N", 1.0, 0.3333, 0.4656], ["Ga", 0.1667, 0.6667, 0.4246], ["Ga", 0.3333, 1.0, 0.4246], ["Ga", 0.1667, 0.1667, 0.4246], ["Ga", 0.3333, 0.5, 0.4246], ["Ga", 0.5, 0.8333, 0.4246], ["Ga", 0.5, 0.3333, 0.4246], ["Ga", 0.6667, 0.6667, 0.4246], ["Ga", 0.8333, 1.0, 0.4246], ["Ga", 0.6667, 0.1667, 0.4246], ["Ga", 0.8333, 0.5, 0.4246], ["Ga", 0.0, 0.8333, 0.4246], ["Ga", 1.0, 0.3333, 0.4246], ["N", 0.0, 0.5, 0.4112], ["N", 0.1667, 0.8333, 0.4112], ["N", 0.0, 0.0, 0.4112], ["N", 0.1667, 0.3333, 0.4112], ["N", 0.3333, 0.6667, 0.4112], ["N", 0.3333, 0.1667, 0.4112], ["N", 0.5, 0.5, 0.4112], ["N", 0.6667, 0.8333, 0.4112], ["N", 0.5, 0.0, 0.4112], ["N", 0.6667, 0.3333, 0.4112], ["N", 0.8333, 0.6667, 0.4112], ["N", 0.8333, 0.1667, 0.4112], ["Ga", 0.0, 0.5, 0.3702], ["Ga", 0.1667, 0.8333, 0.3702], ["Ga", 0.0, 0.0, 0.3702], ["Ga", 0.1667, 0.3333, 0.3702], ["Ga", 0.3333, 0.6667, 0.3702], ["Ga", 0.3333, 0.1667, 0.3702], ["Ga", 0.5, 0.5, 0.3702], ["Ga", 0.6667, 0.8333, 0.3702], ["Ga", 0.5, 0.0, 0.3702], ["Ga", 0.6667, 0.3333, 0.3702], ["Ga", 0.8333, 0.6667, 0.3702], ["Ga", 0.8333, 0.1667, 0.3702], ["N", 0.1667, 0.6667, 0.3568], ["N", 0.3333, 1.0, 0.3568], ["N", 0.1667, 0.1667, 0.3568], ["N", 0.3333, 0.5, 0.3568], ["N", 0.5, 0.8333, 0.3568], ["N", 0.5, 0.3333, 0.3568], ["N", 0.6667, 0.6667, 0.3568], ["N", 0.8333, 1.0, 0.3568], ["N", 0.6667, 0.1667, 0.3568], ["N", 0.8333, 0.5, 0.3568], ["N", 0.0, 0.8333, 0.3568], ["N", 1.0, 0.3333, 0.3568], ["H", 0.3333, 1.0, 0.3354], ["H", 0.1667, 0.1667, 0.3354], ["H", 0.3333, 0.5, 0.3354], ["H", 0.5, 0.8333, 0.3354], ["H", 0.6667, 0.6667, 0.3354], ["H", 0.6667, 0.1667, 0.3354], ["H", 0.8333, 0.5, 0.3354], ["H", 0.0, 0.8333, 0.3354], ["H", 1.0, 0.3333, 0.3354], ["Ga", 0.9949, 0.4934, 0.9974], ["Ga", 0.1641, 0.83, 0.0098], ["Ga", 0.0035, 0.0079, 0.9991], ["Ga", 0.1788, 0.3416, 0.9963], ["Ga", 0.3305, 0.6756, 0.9995], ["Ga", 0.333, 0.166, 0.9993], ["Ga", 0.5024, 0.4998, 0.0], ["Ga", 0.6665, 0.8316, 0.9988], ["Ga", 0.5112, 0.0026, 0.9988], ["Ga", 0.6661, 0.3297, 0.0056], ["Ga", 0.8332, 0.6613, 0.0019], ["Ga", 0.8378, 0.1657, 1.0], ["N", 0.1596, 0.6604, 0.0143], ["N", 0.3364, 0.9977, 0.0127], ["N", 0.1703, 0.1716, 0.0127], ["N", 0.3387, 0.509, 0.0118], ["N", 0.5021, 0.8348, 0.0133], ["N", 0.4955, 0.3311, 0.0144], ["N", 0.6682, 0.6659, 0.0136], ["N", 0.833, 0.9969, 0.0132], ["N", 0.6709, 0.1641, 0.0148], ["N", 0.8364, 0.4987, 0.0151], ["N", 0.9984, 0.8354, 0.013], ["N", 0.0076, 0.3341, 0.0119], ["Ga", 0.1657, 0.6625, 0.0555], ["Ga", 0.337, 0.0028, 0.055], ["Ga", 0.1671, 0.1683, 0.0538], ["Ga", 0.3336, 0.5005, 0.0536], ["Ga", 0.5007, 0.8336, 0.0541], ["Ga", 0.4986, 0.3336, 0.0551], ["Ga", 0.666, 0.6667, 0.0544], ["Ga", 0.8327, 0.9995, 0.0541], ["Ga", 0.6677, 0.1652, 0.0552], ["Ga", 0.8352, 0.5004, 0.0553], ["Ga", 0.9972, 0.8341, 0.0554], ["Ga", 0.0016, 0.3334, 0.0533], ["N", 0.0, 0.5, 0.0678], ["N", 0.1667, 0.8333, 0.0678], ["N", 0.0, 0.0, 0.0678], ["N", 0.1667, 0.3333, 0.0678], ["N", 0.3333, 0.6667, 0.0678], ["N", 0.3333, 0.1667, 0.0678], ["N", 0.5, 0.5, 0.0678], ["N", 0.6667, 0.8333, 0.0678], ["N", 0.5, 0.0, 0.0678], ["N", 0.6667, 0.3333, 0.0678], ["N", 0.8333, 0.6667, 0.0678], ["N", 0.8333, 0.1667, 0.0678], ["Ga", 0.0, 0.5, 0.1088], ["Ga", 0.1667, 0.8333, 0.1088], ["Ga", 0.0, 0.0, 0.1088], ["Ga", 0.1667, 0.3333, 0.1088], ["Ga", 0.3333, 0.6667, 0.1088], ["Ga", 0.3333, 0.1667, 0.1088], ["Ga", 0.5, 0.5, 0.1088], ["Ga", 0.6667, 0.8333, 0.1088], ["Ga", 0.5, 0.0, 0.1088], ["Ga", 0.6667, 0.3333, 0.1088], ["Ga", 0.8333, 0.6667, 0.1088], ["Ga", 0.8333, 0.1667, 0.1088], ["N", 0.1667, 0.6667, 0.1222], ["N", 0.3333, 1.0, 0.1222], ["N", 0.1667, 0.1667, 0.1222], ["N", 0.3333, 0.5, 0.1222], ["N", 0.5, 0.8333, 0.1222], ["N", 0.5, 0.3333, 0.1222], ["N", 0.6667, 0.6667, 0.1222], ["N", 0.8333, 1.0, 0.1222], ["N", 0.6667, 0.1667, 0.1222], ["N", 0.8333, 0.5, 0.1222], ["N", 0.0, 0.8333, 0.1222], ["N", 1.0, 0.3333, 0.1222], ["Ga", 0.1667, 0.6667, 0.1632], ["Ga", 0.3333, 1.0, 0.1632], ["Ga", 0.1667, 0.1667, 0.1632], ["Ga", 0.3333, 0.5, 0.1632], ["Ga", 0.5, 0.8333, 0.1632], ["Ga", 0.5, 0.3333, 0.1632], ["Ga", 0.6667, 0.6667, 0.1632], ["Ga", 0.8333, 1.0, 0.1632], ["Ga", 0.6667, 0.1667, 0.1632], ["Ga", 0.8333, 0.5, 0.1632], ["Ga", 0.0, 0.8333, 0.1632], ["Ga", 1.0, 0.3333, 0.1632], ["N", 0.0, 0.5, 0.1766], ["N", 0.1667, 0.8333, 0.1766], ["N", 0.0, 0.0, 0.1766], ["N", 0.1667, 0.3333, 0.1766], ["N", 0.3333, 0.6667, 0.1766], ["N", 0.3333, 0.1667, 0.1766], ["N", 0.5, 0.5, 0.1766], ["N", 0.6667, 0.8333, 0.1766], ["N", 0.5, 0.0, 0.1766], ["N", 0.6667, 0.3333, 0.1766], ["N", 0.8333, 0.6667, 0.1766], ["N", 0.8333, 0.1667, 0.1766], ["Ga", 0.0, 0.5, 0.2177], ["Ga", 0.1667, 0.8333, 0.2177], ["Ga", 0.0, 0.0, 0.2177], ["Ga", 0.1667, 0.3333, 0.2177], ["Ga", 0.3333, 0.6667, 0.2177], ["Ga", 0.3333, 0.1667, 0.2177], ["Ga", 0.5, 0.5, 0.2177], ["Ga", 0.6667, 0.8333, 0.2177], ["Ga", 0.5, 0.0, 0.2177], ["Ga", 0.6667, 0.3333, 0.2177], ["Ga", 0.8333, 0.6667, 0.2177], ["Ga", 0.8333, 0.1667, 0.2177], ["N", 0.1667, 0.6667, 0.2311], ["N", 0.3333, 1.0, 0.2311], ["N", 0.1667, 0.1667, 0.2311], ["N", 0.3333, 0.5, 0.2311], ["N", 0.5, 0.8333, 0.2311], ["N", 0.5, 0.3333, 0.2311], ["N", 0.6667, 0.6667, 0.2311], ["N", 0.8333, 1.0, 0.2311], ["N", 0.6667, 0.1667, 0.2311], ["N", 0.8333, 0.5, 0.2311], ["N", 0.0, 0.8333, 0.2311], ["N", 1.0, 0.3333, 0.2311], ["H", 0.3333, 1.0, 0.2524], ["H", 0.1667, 0.1667, 0.2524], ["H", 0.3333, 0.5, 0.2524], ["H", 0.5, 0.8333, 0.2524], ["H", 0.6667, 0.6667, 0.2524], ["H", 0.6667, 0.1667, 0.2524], ["H", 0.8333, 0.5, 0.2524], ["H", 0.0, 0.8333, 0.2524], ["H", 1.0, 0.3333, 0.2524], ["O", 0.4901, 0.6095, 0.8418], ["O", 0.6985, 0.3111, 0.8515], ["La", 0.1145, 0.1559, 0.6531], ["O", 0.389, 0.4252, 0.7397], ["La", 0.2833, 0.3557, 0.8483], ["O", 0.5374, 0.5425, 0.7864], ["O", 0.5247, 0.4928, 0.9602], ["O", 0.6271, 0.803, 0.6217], ["O", 0.8771, 0.8015, 0.7321], ["O", 0.1592, 0.4969, 0.8453], ["O", 0.3728, 0.0793, 0.9063], ["La", 0.3533, 0.2119, 0.7222], ["O", 0.1999, 0.2437, 0.8952], ["O", 0.8231, 0.6359, 0.9629], ["La", 0.685, 0.5132, 0.8744], ["La", 0.4156, 0.5295, 0.6616], ["O", 0.5487, 0.2229, 0.7006], ["La", 0.6578, 0.0142, 0.8058], ["O", 0.8947, 0.1679, 0.625], ["La", 0.0028, 0.3199, 0.7845], ["O", 0.2815, 0.0947, 0.6248], ["O", 0.1444, 0.5567, 0.7578], ["La", 0.7402, 0.2738, 0.7294], ["O", 0.5141, 0.1194, 0.8133], ["O", 0.9131, 0.3115, 0.9062], ["O", 0.7725, 0.6342, 0.6248], ["La", 0.6402, 0.6196, 0.733], ["O", 0.8933, 0.0423, 0.676], ["O", 0.7337, 0.4743, 0.7531], ["La", 0.7018, 0.211, 0.9352], ["O", 0.9179, 0.0001, 0.9002], ["Al", 0.3865, 0.3809, 0.7756], ["La", 0.4788, 0.1171, 0.8605], ["La", 0.98, 0.9875, 0.8106], ["O", 0.0774, 0.8182, 0.9186], ["O", 0.0617, 0.8297, 0.7929], ["La", 0.0983, 0.8588, 0.7099], ["La", 0.4578, 0.8673, 0.7109], ["O", 0.9844, 0.4856, 0.9595], ["La", 0.3485, 0.7269, 0.8563], ["O", 0.9649, 0.2815, 0.7355], ["La", 0.2972, 0.9279, 0.944], ["O", 0.7474, 0.221, 0.7776], ["O", 0.6536, 0.4146, 0.9187], ["La", 0.102, 0.4763, 0.7093], ["O", 0.65, 0.706, 0.9015], ["O", 0.3233, 0.6133, 0.6909], ["O", 0.353, 0.2996, 0.6732], ["Al", 0.6764, 0.4822, 0.9526], ["O", 0.1236, 0.0834, 0.7068], ["O", 0.3222, 0.1363, 0.9612], ["O", 0.9265, 0.4917, 0.8028], ["La", 0.7386, 0.8816, 0.8683], ["La", 0.9681, 0.6317, 0.7625], ["La", 0.3851, 0.2896, 0.9249], ["O", 0.3007, 0.9301, 0.6751], ["O", 0.1917, 0.1172, 0.8365], ["La", 0.8522, 0.8271, 0.936], ["O", 0.9322, 0.847, 0.853], ["O", 0.2239, 0.3634, 0.9577], ["O", 0.9332, 0.0833, 0.7742], ["La", 0.4499, 0.6551, 0.9365], ["O", 0.8715, 0.3483, 0.6831], ["O", 0.5223, 0.0202, 0.96], ["La", 0.3107, 0.9851, 0.7893], ["O", 0.6525, 0.8082, 0.9604], ["La", 0.7933, 0.8133, 0.6557], ["O", 0.5133, 0.0004, 0.6252], ["La", 0.6661, 0.3601, 0.8006], ["O", 0.5703, 0.8694, 0.6697], ["O", 0.6408, 0.6032, 0.6822], ["O", 0.3049, 0.9537, 0.7398], ["La", 0.057, 0.588, 0.9188], ["Al", 0.5042, 0.8434, 0.6362], ["La", 0.3629, 0.6387, 0.7766], ["O", 0.8878, 0.1457, 0.8296], ["O", 0.0042, 0.0167, 0.9609], ["La", 0.7564, 0.131, 0.6622], ["O", 0.3396, 0.7064, 0.6259], ["La", 0.0275, 0.2106, 0.9319], ["O", 0.6731, 0.3197, 0.6296], ["La", 0.0069, 0.6896, 0.8361], ["O", 0.6598, 0.3323, 0.9677], ["O", 0.8369, 0.1629, 0.9615], ["La", 0.8941, 0.0366, 0.7275], ["La", 0.8362, 0.5208, 0.6603], ["O", 0.9283, 0.557, 0.8762], ["O", 0.4055, 0.2337, 0.7743], ["O", 0.2388, 0.8657, 0.8506], ["La", 0.1725, 0.824, 0.6379], ["O", 0.4627, 0.3315, 0.8694], ["O", 0.2491, 0.3798, 0.7941], ["La", 0.4656, 0.1755, 0.6557], ["O", 0.0031, 0.6108, 0.7138], ["O", 0.9921, 0.7698, 0.6664], ["Al", 0.6226, 0.6449, 0.8167], ["O", 0.013, 0.5768, 0.6263], ["O", 0.6883, 0.0542, 0.7143], ["La", 0.1248, 0.9951, 0.8813], ["O", 0.9921, 0.9542, 0.6253], ["O", 0.7155, 0.8293, 0.8133], ["O", 0.5311, 0.7553, 0.7425], ["O", 0.7345, 0.5802, 0.826], ["O", 0.228, 0.3664, 0.6273], ["O", 0.4071, 0.835, 0.7984], ["La", 0.9185, 0.3395, 0.8587], ["O", 0.3124, 0.7142, 0.9623], ["O", 0.3019, 0.6779, 0.903], ["O", 0.5752, 0.9554, 0.8565]]}, "structure_after_r2scan": {"lattice_angstrom": [[9.567, 5.524, 0.0], [-9.567, 5.524, 0.0], [0.0, 0.0, 47.731]], "sites_fractional": [["Ga", 0.9995, 0.5101, 0.5911], ["Ga", 0.1668, 0.8327, 0.5751], ["Ga", 0.9953, 0.9949, 0.5889], ["Ga", 0.169, 0.3405, 0.5906], ["Ga", 0.3353, 0.6698, 0.5876], ["Ga", 0.3205, 0.1609, 0.5885], ["Ga", 0.503, 0.5018, 0.5817], ["Ga", 0.6661, 0.8363, 0.5845], ["Ga", 0.5037, 0.0047, 0.5872], ["Ga", 0.6696, 0.3319, 0.5917], ["Ga", 0.8239, 0.6591, 0.5896], ["Ga", 0.8452, 0.1713, 0.5893], ["N", 0.1684, 0.6653, 0.5732], ["N", 0.3358, 0.0035, 0.5731], ["N", 0.1597, 0.1676, 0.5749], ["N", 0.3361, 0.5039, 0.5741], ["N", 0.4976, 0.8366, 0.5728], ["N", 0.497, 0.3287, 0.5766], ["N", 0.6664, 0.6689, 0.5723], ["N", 0.8356, 0.0012, 0.5735], ["N", 0.673, 0.1695, 0.5755], ["N", 0.8288, 0.497, 0.575], ["N", 0.9946, 0.8269, 0.5738], ["N", 0.0063, 0.3461, 0.5758], ["Ga", 0.1662, 0.6616, 0.5323], ["Ga", 0.3378, 0.0041, 0.532], ["Ga", 0.1649, 0.1673, 0.5343], ["Ga", 0.332, 0.4998, 0.5331], ["Ga", 0.4993, 0.8338, 0.5329], ["Ga", 0.5007, 0.3314, 0.5339], ["Ga", 0.6678, 0.668, 0.5322], ["Ga", 0.8342, 0.0015, 0.5334], ["Ga", 0.6692, 0.1681, 0.5345], ["Ga", 0.8328, 0.4991, 0.5346], ["Ga", 0.9946, 0.8326, 0.5326], ["Ga", 0.0009, 0.3354, 0.5349], ["N", 0.0, 0.5, 0.52], ["N", 0.1667, 0.8333, 0.52], ["N", 0.0, 0.0, 0.52], ["N", 0.1667, 0.3333, 0.52], ["N", 0.3333, 0.6667, 0.52], ["N", 0.3333, 0.1667, 0.52], ["N", 0.5, 0.5, 0.52], ["N", 0.6667, 0.8333, 0.52], ["N", 0.5, 0.0, 0.52], ["N", 0.6667, 0.3333, 0.52], ["N", 0.8333, 0.6667, 0.52], ["N", 0.8333, 0.1667, 0.52], ["Ga", 0.0, 0.5, 0.479], ["Ga", 0.1667, 0.8333, 0.479], ["Ga", 0.0, 0.0, 0.479], ["Ga", 0.1667, 0.3333, 0.479], ["Ga", 0.3333, 0.6667, 0.479], ["Ga", 0.3333, 0.1667, 0.479], ["Ga", 0.5, 0.5, 0.479], ["Ga", 0.6667, 0.8333, 0.479], ["Ga", 0.5, 0.0, 0.479], ["Ga", 0.6667, 0.3333, 0.479], ["Ga", 0.8333, 0.6667, 0.479], ["Ga", 0.8333, 0.1667, 0.479], ["N", 0.1667, 0.6667, 0.4656], ["N", 0.3333, 1.0, 0.4656], ["N", 0.1667, 0.1667, 0.4656], ["N", 0.3333, 0.5, 0.4656], ["N", 0.5, 0.8333, 0.4656], ["N", 0.5, 0.3333, 0.4656], ["N", 0.6667, 0.6667, 0.4656], ["N", 0.8333, 1.0, 0.4656], ["N", 0.6667, 0.1667, 0.4656], ["N", 0.8333, 0.5, 0.4656], ["N", 0.0, 0.8333, 0.4656], ["N", 1.0, 0.3333, 0.4656], ["Ga", 0.1667, 0.6667, 0.4246], ["Ga", 0.3333, 1.0, 0.4246], ["Ga", 0.1667, 0.1667, 0.4246], ["Ga", 0.3333, 0.5, 0.4246], ["Ga", 0.5, 0.8333, 0.4246], ["Ga", 0.5, 0.3333, 0.4246], ["Ga", 0.6667, 0.6667, 0.4246], ["Ga", 0.8333, 1.0, 0.4246], ["Ga", 0.6667, 0.1667, 0.4246], ["Ga", 0.8333, 0.5, 0.4246], ["Ga", 0.0, 0.8333, 0.4246], ["Ga", 1.0, 0.3333, 0.4246], ["N", 0.0, 0.5, 0.4112], ["N", 0.1667, 0.8333, 0.4112], ["N", 0.0, 0.0, 0.4112], ["N", 0.1667, 0.3333, 0.4112], ["N", 0.3333, 0.6667, 0.4112], ["N", 0.3333, 0.1667, 0.4112], ["N", 0.5, 0.5, 0.4112], ["N", 0.6667, 0.8333, 0.4112], ["N", 0.5, 0.0, 0.4112], ["N", 0.6667, 0.3333, 0.4112], ["N", 0.8333, 0.6667, 0.4112], ["N", 0.8333, 0.1667, 0.4112], ["Ga", 0.0, 0.5, 0.3702], ["Ga", 0.1667, 0.8333, 0.3702], ["Ga", 0.0, 0.0, 0.3702], ["Ga", 0.1667, 0.3333, 0.3702], ["Ga", 0.3333, 0.6667, 0.3702], ["Ga", 0.3333, 0.1667, 0.3702], ["Ga", 0.5, 0.5, 0.3702], ["Ga", 0.6667, 0.8333, 0.3702], ["Ga", 0.5, 0.0, 0.3702], ["Ga", 0.6667, 0.3333, 0.3702], ["Ga", 0.8333, 0.6667, 0.3702], ["Ga", 0.8333, 0.1667, 0.3702], ["N", 0.1667, 0.6667, 0.3568], ["N", 0.3333, 1.0, 0.3568], ["N", 0.1667, 0.1667, 0.3568], ["N", 0.3333, 0.5, 0.3568], ["N", 0.5, 0.8333, 0.3568], ["N", 0.5, 0.3333, 0.3568], ["N", 0.6667, 0.6667, 0.3568], ["N", 0.8333, 1.0, 0.3568], ["N", 0.6667, 0.1667, 0.3568], ["N", 0.8333, 0.5, 0.3568], ["N", 0.0, 0.8333, 0.3568], ["N", 1.0, 0.3333, 0.3568], ["H", 0.3333, 1.0, 0.3354], ["H", 0.1667, 0.1667, 0.3354], ["H", 0.3333, 0.5, 0.3354], ["H", 0.5, 0.8333, 0.3354], ["H", 0.6667, 0.6667, 0.3354], ["H", 0.6667, 0.1667, 0.3354], ["H", 0.8333, 0.5, 0.3354], ["H", 0.0, 0.8333, 0.3354], ["H", 1.0, 0.3333, 0.3354], ["Ga", 0.9966, 0.495, 0.9974], ["Ga", 0.1644, 0.8305, 0.0088], ["Ga", 0.0008, 0.0083, 0.9988], ["Ga", 0.1756, 0.3385, 0.9965], ["Ga", 0.3314, 0.6745, 0.0007], ["Ga", 0.3293, 0.1603, 0.9989], ["Ga", 0.4994, 0.4979, 0.0004], ["Ga", 0.6643, 0.8304, 0.9993], ["Ga", 0.5073, 0.0003, 0.9993], ["Ga", 0.6648, 0.3289, 0.0049], ["Ga", 0.8316, 0.6601, 0.0014], ["Ga", 0.8327, 0.1654, 0.9992], ["N", 0.1598, 0.6612, 0.0147], ["N", 0.3356, 0.9968, 0.0138], ["N", 0.1686, 0.1695, 0.013], ["N", 0.3361, 0.5063, 0.0124], ["N", 0.5022, 0.8347, 0.0142], ["N", 0.4931, 0.3285, 0.0142], ["N", 0.6667, 0.664, 0.0139], ["N", 0.8306, 0.9976, 0.0133], ["N", 0.6681, 0.164, 0.015], ["N", 0.8357, 0.4981, 0.0148], ["N", 0.9976, 0.835, 0.0126], ["N", 0.0049, 0.3328, 0.0118], ["Ga", 0.1654, 0.6631, 0.0553], ["Ga", 0.3366, 0.0024, 0.0549], ["Ga", 0.167, 0.168, 0.0535], ["Ga", 0.3331, 0.5, 0.0536], ["Ga", 0.5011, 0.834, 0.0543], ["Ga", 0.4981, 0.3329, 0.0546], ["Ga", 0.6659, 0.6666, 0.0543], ["Ga", 0.8322, 0.9998, 0.0537], ["Ga", 0.6675, 0.1655, 0.0549], ["Ga", 0.835, 0.5002, 0.0548], ["Ga", 0.9972, 0.8341, 0.0548], ["Ga", 0.0011, 0.3331, 0.0529], ["N", 0.0, 0.5, 0.0678], ["N", 0.1667, 0.8333, 0.0678], ["N", 0.0, 0.0, 0.0678], ["N", 0.1667, 0.3333, 0.0678], ["N", 0.3333, 0.6667, 0.0678], ["N", 0.3333, 0.1667, 0.0678], ["N", 0.5, 0.5, 0.0678], ["N", 0.6667, 0.8333, 0.0678], ["N", 0.5, 0.0, 0.0678], ["N", 0.6667, 0.3333, 0.0678], ["N", 0.8333, 0.6667, 0.0678], ["N", 0.8333, 0.1667, 0.0678], ["Ga", 0.0, 0.5, 0.1088], ["Ga", 0.1667, 0.8333, 0.1088], ["Ga", 0.0, 0.0, 0.1088], ["Ga", 0.1667, 0.3333, 0.1088], ["Ga", 0.3333, 0.6667, 0.1088], ["Ga", 0.3333, 0.1667, 0.1088], ["Ga", 0.5, 0.5, 0.1088], ["Ga", 0.6667, 0.8333, 0.1088], ["Ga", 0.5, 0.0, 0.1088], ["Ga", 0.6667, 0.3333, 0.1088], ["Ga", 0.8333, 0.6667, 0.1088], ["Ga", 0.8333, 0.1667, 0.1088], ["N", 0.1667, 0.6667, 0.1222], ["N", 0.3333, 1.0, 0.1222], ["N", 0.1667, 0.1667, 0.1222], ["N", 0.3333, 0.5, 0.1222], ["N", 0.5, 0.8333, 0.1222], ["N", 0.5, 0.3333, 0.1222], ["N", 0.6667, 0.6667, 0.1222], ["N", 0.8333, 1.0, 0.1222], ["N", 0.6667, 0.1667, 0.1222], ["N", 0.8333, 0.5, 0.1222], ["N", 0.0, 0.8333, 0.1222], ["N", 1.0, 0.3333, 0.1222], ["Ga", 0.1667, 0.6667, 0.1632], ["Ga", 0.3333, 1.0, 0.1632], ["Ga", 0.1667, 0.1667, 0.1632], ["Ga", 0.3333, 0.5, 0.1632], ["Ga", 0.5, 0.8333, 0.1632], ["Ga", 0.5, 0.3333, 0.1632], ["Ga", 0.6667, 0.6667, 0.1632], ["Ga", 0.8333, 1.0, 0.1632], ["Ga", 0.6667, 0.1667, 0.1632], ["Ga", 0.8333, 0.5, 0.1632], ["Ga", 0.0, 0.8333, 0.1632], ["Ga", 1.0, 0.3333, 0.1632], ["N", 0.0, 0.5, 0.1766], ["N", 0.1667, 0.8333, 0.1766], ["N", 0.0, 0.0, 0.1766], ["N", 0.1667, 0.3333, 0.1766], ["N", 0.3333, 0.6667, 0.1766], ["N", 0.3333, 0.1667, 0.1766], ["N", 0.5, 0.5, 0.1766], ["N", 0.6667, 0.8333, 0.1766], ["N", 0.5, 0.0, 0.1766], ["N", 0.6667, 0.3333, 0.1766], ["N", 0.8333, 0.6667, 0.1766], ["N", 0.8333, 0.1667, 0.1766], ["Ga", 0.0, 0.5, 0.2177], ["Ga", 0.1667, 0.8333, 0.2177], ["Ga", 0.0, 0.0, 0.2177], ["Ga", 0.1667, 0.3333, 0.2177], ["Ga", 0.3333, 0.6667, 0.2177], ["Ga", 0.3333, 0.1667, 0.2177], ["Ga", 0.5, 0.5, 0.2177], ["Ga", 0.6667, 0.8333, 0.2177], ["Ga", 0.5, 0.0, 0.2177], ["Ga", 0.6667, 0.3333, 0.2177], ["Ga", 0.8333, 0.6667, 0.2177], ["Ga", 0.8333, 0.1667, 0.2177], ["N", 0.1667, 0.6667, 0.2311], ["N", 0.3333, 1.0, 0.2311], ["N", 0.1667, 0.1667, 0.2311], ["N", 0.3333, 0.5, 0.2311], ["N", 0.5, 0.8333, 0.2311], ["N", 0.5, 0.3333, 0.2311], ["N", 0.6667, 0.6667, 0.2311], ["N", 0.8333, 1.0, 0.2311], ["N", 0.6667, 0.1667, 0.2311], ["N", 0.8333, 0.5, 0.2311], ["N", 0.0, 0.8333, 0.2311], ["N", 1.0, 0.3333, 0.2311], ["H", 0.3333, 1.0, 0.2524], ["H", 0.1667, 0.1667, 0.2524], ["H", 0.3333, 0.5, 0.2524], ["H", 0.5, 0.8333, 0.2524], ["H", 0.6667, 0.6667, 0.2524], ["H", 0.6667, 0.1667, 0.2524], ["H", 0.8333, 0.5, 0.2524], ["H", 0.0, 0.8333, 0.2524], ["H", 1.0, 0.3333, 0.2524], ["O", 0.4762, 0.6044, 0.8451], ["O", 0.6742, 0.3114, 0.8512], ["La", 0.0954, 0.1572, 0.6535], ["O", 0.3577, 0.4248, 0.7414], ["La", 0.2601, 0.3544, 0.8501], ["O", 0.5081, 0.5375, 0.788], ["O", 0.5144, 0.4882, 0.9609], ["O", 0.6407, 0.8328, 0.6219], ["O", 0.8496, 0.7972, 0.7315], ["O", 0.1414, 0.4976, 0.8527], ["O", 0.4206, 0.095, 0.9095], ["La", 0.3263, 0.2135, 0.7233], ["O", 0.1844, 0.2359, 0.8976], ["O", 0.8152, 0.6348, 0.9627], ["La", 0.6562, 0.511, 0.8743], ["La", 0.3932, 0.5326, 0.6633], ["O", 0.5267, 0.233, 0.702], ["La", 0.6365, 0.0101, 0.8051], ["O", 0.8957, 0.1746, 0.6254], ["La", 0.9767, 0.3135, 0.7843], ["O", 0.2751, 0.1023, 0.6248], ["O", 0.1178, 0.5518, 0.758], ["La", 0.7219, 0.2782, 0.7288], ["O", 0.4926, 0.1147, 0.8124], ["O", 0.8932, 0.3139, 0.906], ["O", 0.7549, 0.6276, 0.6248], ["La", 0.6179, 0.6146, 0.7337], ["O", 0.8743, 0.0357, 0.6759], ["O", 0.7087, 0.4729, 0.7542], ["La", 0.6737, 0.2024, 0.9327], ["O", 0.8981, 0.0022, 0.9009], ["Al", 0.3565, 0.377, 0.7771], ["La", 0.4566, 0.1171, 0.8603], ["La", 0.9554, 0.984, 0.8107], ["O", 0.069, 0.8239, 0.9187], ["O", 0.0371, 0.826, 0.7929], ["La", 0.0745, 0.8529, 0.7116], ["La", 0.4381, 0.8663, 0.7112], ["O", 0.0011, 0.5051, 0.9597], ["La", 0.3313, 0.7335, 0.8566], ["O", 0.9446, 0.2744, 0.7356], ["La", 0.3023, 0.9086, 0.9395], ["O", 0.7234, 0.2202, 0.7765], ["O", 0.6386, 0.4165, 0.9185], ["La", 0.0792, 0.4719, 0.7106], ["O", 0.639, 0.7082, 0.9028], ["O", 0.3016, 0.6156, 0.6934], ["O", 0.3244, 0.2967, 0.6751], ["Al", 0.6675, 0.4823, 0.9522], ["O", 0.0964, 0.0741, 0.7105], ["O", 0.3061, 0.1147, 0.9617], ["O", 0.907, 0.4857, 0.8041], ["La", 0.7187, 0.8829, 0.8686], ["La", 0.945, 0.6257, 0.7635], ["La", 0.3704, 0.2773, 0.9273], ["O", 0.279, 0.9437, 0.6758], ["O", 0.1648, 0.1176, 0.8371], ["La", 0.8455, 0.8282, 0.9354], ["O", 0.9114, 0.8485, 0.8536], ["O", 0.2143, 0.3528, 0.9584], ["O", 0.8895, 0.0703, 0.7751], ["La", 0.4457, 0.6552, 0.9363], ["O", 0.854, 0.3403, 0.6821], ["O", 0.5169, 0.0168, 0.9614], ["La", 0.2868, 0.9777, 0.7899], ["O", 0.6453, 0.8008, 0.9614], ["La", 0.775, 0.8051, 0.6578], ["O", 0.4971, 0.9943, 0.6262], ["La", 0.642, 0.3559, 0.8006], ["O", 0.5507, 0.8522, 0.6702], ["O", 0.6176, 0.5976, 0.6827], ["O", 0.2791, 0.9307, 0.741], ["La", 0.0365, 0.5866, 0.9168], ["Al", 0.4968, 0.8403, 0.6362], ["La", 0.3412, 0.6376, 0.7757], ["O", 0.8641, 0.1435, 0.8302], ["O", 0.9881, 0.0201, 0.9611], ["La", 0.7387, 0.1239, 0.6613], ["O", 0.3438, 0.6909, 0.6259], ["La", 0.0105, 0.2139, 0.9319], ["O", 0.6632, 0.3154, 0.6301], ["La", 0.982, 0.6868, 0.8367], ["O", 0.657, 0.3348, 0.9672], ["O", 0.8222, 0.1703, 0.9613], ["La", 0.8639, 0.028, 0.7281], ["La", 0.829, 0.5169, 0.6608], ["O", 0.9, 0.5585, 0.8767], ["O", 0.3702, 0.2269, 0.7751], ["O", 0.2152, 0.8667, 0.8522], ["La", 0.1512, 0.8412, 0.6384], ["O", 0.4352, 0.323, 0.8707], ["O", 0.2227, 0.3805, 0.7962], ["La", 0.4515, 0.1846, 0.6574], ["O", 0.9646, 0.5945, 0.7136], ["O", 0.9732, 0.7677, 0.6675], ["Al", 0.5992, 0.6414, 0.8177], ["O", 0.0077, 0.5843, 0.626], ["O", 0.6644, 0.0576, 0.712], ["La", 0.1022, 0.9941, 0.8808], ["O", 0.9887, 0.95, 0.6258], ["O", 0.6898, 0.8252, 0.8147], ["O", 0.5205, 0.765, 0.7437], ["O", 0.7157, 0.5806, 0.8257], ["O", 0.2185, 0.3655, 0.6272], ["O", 0.3759, 0.8202, 0.8018], ["La", 0.893, 0.3368, 0.8583], ["O", 0.3221, 0.7174, 0.9642], ["O", 0.3009, 0.7156, 0.9059], ["O", 0.5572, 0.9568, 0.857]]}, "definitions": "The barrier for holes is the channel's valence edge less the insulator's, and that for electrons is the insulator's conduction edge less the channel's. By our own rule, the glass's valence edge passes over one filled level for every 20 anions, which in oxides usually puts it 0.2 to 0.7 eV under the highest, and with nitrogen can put it further. Its conduction edge passes over up to as many empty levels that are spread over fewer than ten atoms.", "run_times": ["r²SCAN and HSE06 on the channel's crystal (4 atoms): 11 s on 16 vCPUs (Intel Xeon).", "melt, quench and vibrations of the glass with PET-MAD, 6 runs (95 atoms): 807 to 944 s each on 4 vCPUs (Intel Xeon).", "r²SCAN relaxation of the glass in the DFT code, 6 runs (95 atoms): 131 to 1,472 s each on 16 vCPUs (AMD EPYC, Intel Xeon).", "levels of the glass in the DFT code, once with HSE06 and twice with dielectric-dependent PBE0, 6 runs (95 atoms): 270 to 1,296 s each on 16 vCPUs (AMD EPYC, Intel Xeon).", "melt and quench of the insulator on the channel with PET-MAD, 10 runs (277 atoms): 631 to 1,499 s each on 16 vCPUs (AMD EPYC, Intel Xeon).", "r²SCAN relaxation of the stack in the DFT code, 10 runs (367 atoms): 389 to 1,281 s each on 16 vCPUs (AMD EPYC, Intel Xeon)."]}